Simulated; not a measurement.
{"formula": "Sr3Ga3TaSi2O14", "space_group": "P321", "property": "band gap under pressure", "method": {"name": "r²SCAN, from cells of slightly less and more volume with the shape and atoms relaxed, at 0 K", "program": "dft", "known_error": "In our tests of r²SCAN on nine mostly stiff crystals without moments, the gap's dE/d ln V was on average 1.0 eV from the measured one and its dE/dP 7 meV per GPa, though a soft crystal's error per GPa can be many times that."}, "notes": ["The slopes leave out spin–orbit coupling, which can change them.", "The remaining notes are on the crystal's structure and ground state.", "In a wide-gap oxide of Ti, V, Nb, Ta, Mo or W, the gap in r²SCAN is typically 0 to 15% below the measured edge of absorption, by our tests."], "caution": "Some of these results are doubtful; see the notes after them.", "structure": {"cell": {"a": 8.305, "c": 5.079}, "sites": [["Sr", "3e", 0.4282, 0, 0], ["Ga", "3f", 0.7457, 0, 0.5], ["Ta", "1a", 0, 0, 0], ["Si", "2d", "1/3", "2/3", 0.5357], ["O", "2d", "1/3", "2/3", 0.2214], ["O", "6g", 0.0949, 0.2218, 0.2311], ["O", "6g", 0.167, 0.6927, 0.6692]], "relaxed_in": "r²SCAN", "starting_structure": "a measured one from the Crystallography Open Database"}, "values": {"gap_slope_with_pressure_meV_per_GPa": 42.8, "gap_slope_with_log_volume_eV": -4.48, "least_direct_gap_slope_with_log_volume_eV": null, "hydrostatic_bulk_modulus_GPa": 105}, "ground_state": {"method": "r²SCAN", "program": "dft", "energy_above_hull_meV_per_atom": 0, "band_gap_eV": 4.7, "band_gap_with_spin_orbit_eV": 4.69, "magnetic_order": "none"}, "notes_on_the_results": {"notes": ["With 2% less and more volume (steps of 0.02 in ln V), and the shape and atoms relaxed, the pressure changes by +2.18 and −2.01 GPa, which is a bulk modulus of 105 GPa. Each 1% of volume changes a by 0.39% and c by 0.23%.", "The r²SCAN gap changes by +87 meV when squeezed and by −92 meV when stretched, so dE/d ln V is −4.48 eV and dE/dP is 42.8 meV per GPa.", "The least direct gap changes by +77 meV when squeezed and by −86 meV when stretched. Those make no single slope. The squeezed side alone gives a dE/d ln V of −3.85 eV and the stretched side −4.29, and neither counts as a result."]}, "run_times": {"this_property": ["r²SCAN relaxation in a fixed cell, 5 runs (23 atoms, 180 k-points): from 18 s (1 step) to 59 s (6 steps) on 16 vCPUs (AMD EPYC), summing to 3.0 min.", "r²SCAN single point with band energies, 3 runs (23 atoms, 36 k-points): from 27 s (bands at 15 k-points) to 32 s (bands at 16 k-points) on 4 vCPUs (AMD EPYC), summing to 87 s.", "Together these used 53 vCPU-minutes."]}}